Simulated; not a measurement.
{"formula": "C10H11ClN2O2S", "space_group": "P-1", "property": "relaxed structure and formation energy", "method": {"name": "r²SCAN+rVV10", "program": "dft", "known_error": "On molecular and organic crystals with hydrogen in our tests, none with a Hubbard U, it put 14 formation energies 0.1 eV per atom below their measured enthalpies, and made volumes 5% too small, on average. Its competing phases and elements may have used any of our builds. Put on one zero, their energies agreed within 0.13 meV per atom in nine of ten, but about one magnetic run in fifty ended in another state."}, "notes": ["The hull is built from a list of measured and predicted phases of these elements, in the same method. Most of those were relaxed by a learned potential and then loosely by DFT, which in a few left the potential's cell as it was.", "The formation energy leaves out zero-point energy, which matters with so much hydrogen, and in our tests those of compounds rich in N–H bonds lay 0.06 to 0.19 eV per atom below their measured enthalpies.", "The cohesive energy is relative to free atoms, and not to free molecules.", "An organic compound can lie far above the hull and still keep, since its bonds change only over high barriers.", "The groups are judged by their atoms' distances, and leave out bonds to metals.", "A label such as C1 counts that element's sites, in the structure's order.", "The formation energy is relative to graphite, H₂ molecules, O₂ molecules, N₂ molecules, orthorhombic S₈ and Cl₂ molecules.", "Our list of phases has no other structure of this formula, so none was compared.", "In a crystal of molecules, the gap in r²SCAN+rVV10 was typically 35 to 45% narrower than by G₀W₀ in our tests."], "structure": {"cell": {"a": 7.004, "b": 7.275, "c": 11.348, "alpha": 79.52, "beta": 79.02, "gamma": 80.97}, "sites": [["C", "2i", 0.076, 0.0471, 0.2764], ["C", "2i", 0.0966, 0.6313, 0.7091], ["C", "2i", 0.1989, 0.9818, 0.0657], ["C", "2i", 0.2116, 0.7859, 0.0815], ["C", "2i", 0.2766, 0.3483, 0.6564], ["C", "2i", 0.2807, 0.0802, 0.9548], ["C", "2i", 0.3125, 0.6889, 0.9893], ["C", "2i", 0.3527, 0.2628, 0.5429], ["C", "2i", 0.385, 0.9833, 0.8636], ["C", "2i", 0.4023, 0.788, 0.8823], ["H", "2i", 0.0467, 0.2263, 0.1244], ["H", "2i", 0.0599, 0.8478, 0.5687], ["H", "2i", 0.1427, 0.708, 0.1647], ["H", "2i", 0.1626, 0.2738, 0.7161], ["H", "2i", 0.2348, 0.2674, 0.4916], ["H", "2i", 0.2661, 0.2331, 0.9407], ["H", "2i", 0.3197, 0.5372, 0.0011], ["H", "2i", 0.3927, 0.3545, 0.7072], ["H", "2i", 0.4118, 0.1155, 0.5673], ["H", "2i", 0.4588, 0.0573, 0.78], ["H", "2i", 0.4704, 0.3354, 0.4856], ["O", "2i", 0.0693, 0.5627, 0.8165], ["O", "2i", 0.1918, 0.5408, 0.6193], ["N", "2i", 0.0325, 0.8138, 0.6617], ["N", "2i", 0.099, 0.0896, 0.1548], ["S", "2i", 0.1661, 0.848, 0.3587], ["Cl", "2i", 0.4605, 0.3327, 0.2311]], "relaxed_in": "r²SCAN+rVV10", "before_relaxation": {"source": "a measured one from the Crystallography Open Database", "space_group": "P-1", "cell": {"a": 7.372, "b": 7.391, "c": 11.574, "alpha": 79.58, "beta": 77.95, "gamma": 79.68}, "sites": [["C", "2i", 0.076, 0.0513, 0.277], ["C", "2i", 0.0956, 0.6306, 0.7058], ["C", "2i", 0.1958, 0.9835, 0.0693], ["C", "2i", 0.2053, 0.7936, 0.0821], ["C", "2i", 0.2743, 0.3518, 0.6496], ["C", "2i", 0.2797, 0.0795, 0.9624], ["C", "2i", 0.3051, 0.6986, 0.9911], ["C", "2i", 0.3495, 0.2704, 0.5373], ["C", "2i", 0.3806, 0.9833, 0.8725], ["C", "2i", 0.3936, 0.7941, 0.8881], ["H", "2i", 0.049, 0.207, 0.1328], ["H", "2i", 0.057, 0.834, 0.59], ["H", "2i", 0.147, 0.726, 0.1523], ["H", "2i", 0.1817, 0.2808, 0.7009], ["H", "2i", 0.2497, 0.2774, 0.4943], ["H", "2i", 0.271, 0.206, 0.9539], ["H", "2i", 0.309, 0.577, 0.0003], ["H", "2i", 0.3748, 0.3498, 0.6924], ["H", "2i", 0.4027, 0.1427, 0.5565], ["H", "2i", 0.439, 0.042, 0.807], ["H", "2i", 0.4446, 0.3387, 0.4888], ["O", "2i", 0.0728, 0.5634, 0.8101], ["O", "2i", 0.189, 0.5426, 0.6158], ["N", "2i", 0.0292, 0.8093, 0.6609], ["N", "2i", 0.0949, 0.0927, 0.1583], ["S", "2i", 0.1657, 0.856, 0.3553], ["Cl", "2i", 0.4721, 0.3277, 0.2242]]}}, "values": {"formation_energy_eV_per_atom": -0.232, "energy_above_hull_meV_per_atom": 226, "cohesive_energy_eV_per_atom": 4.77, "band_gap_eV": 3.15, "gap_is_direct": true, "least_direct_gap_eV": 3.15, "density_g_per_cm3": 1.55, "volume_Å3_per_atom": 10.25, "magnetic_order": "none", "covalent_groups_of_non_metals_per_formula_unit": {"C10H11ClN2O2S": 1}, "dimensions_of_bonding": 0, "is_polar": false, "nearest_neighbours_Å": {"H–N": 1.03, "C–H": 1.08, "C–O": 1.22, "C–N": 1.34, "C–C": 1.39, "C–S": 1.68, "C–Cl": 1.74}, "neighbours": {"C1": "2 N at 1.34 and 1.38 Å (115° apart) and 1 S at 1.68 Å", "C2": "2 O at 1.22 and 1.33 Å and 1 N at 1.38 Å", "C3": "2 C at 1.39 and 1.40 Å and 1 N at 1.41 Å", "C4, C6, C7 and C9": "1 H at 1.08 to 1.09 Å and 2 C at 1.39 to 1.40 Å (C–C–C 119 to 120°)", "C5": "2 H at 1.09 Å (109° apart), 1 O at 1.45 Å and 1 C at 1.50 Å (O–C–C 107°)", "C8": "3 H at 1.09 Å and 1 C at 1.50 Å", "C10": "2 C at 1.39 Å (121° apart) and 1 Cl at 1.74 Å", "H1": "1 N at 1.03 Å, facing 1 O at 1.80 Å (N–H···O 140°)", "H2": "1 N at 1.03 Å, facing 1 S at 2.36 Å (N–H···S 165°)", "H3, H4, H5, H6, H7, H8, H9, H10 and H11": "1 C at 1.08 to 1.09 Å", "O1": "1 C at 1.22 Å", "O2": "2 C at 1.33 and 1.45 Å (115° apart)", "N1 and N2": "1 H at 1.03 Å and 2 C at 1.34 to 1.41 Å (C–N–C 128 to 130°)", "S": "1 C at 1.68 Å", "Cl": "1 C at 1.74 Å"}, "lowest_mixture_of_other_formulas": [{"formula": "C", "share_of_atoms": 0.364}, {"formula": "NH4Cl", "space_group": "P-43m", "share_of_atoms": 0.222, "formation_energy_eV_per_atom": -0.706, "structure_is_from": "the Materials Project"}, {"formula": "H2O", "space_group": "R-3", "share_of_atoms": 0.148, "formation_energy_eV_per_atom": -1.067, "structure_is_from": "the Materials Project"}, {"formula": "(NH4)2CO3·H2O", "space_group": "Pnma", "share_of_atoms": 0.105, "formation_energy_eV_per_atom": -0.855, "structure_is_from": "OQMD"}, {"formula": "(NH4)2S5", "space_group": "P2_1/c", "share_of_atoms": 0.093, "formation_energy_eV_per_atom": -0.3, "structure_is_from": "the Materials Project"}, {"formula": "(NH4)2S", "space_group": "Fm-3m", "share_of_atoms": 0.068, "formation_energy_eV_per_atom": -0.377, "structure_is_from": "OQMD"}], "energy_above_that_mixture_meV_per_atom": 226}, "measured": ["Measured at 294 K: a = 7.372 Å, b = 7.391 Å, c = 11.574 Å, α = 79.58°, β = 77.95° and γ = 79.68° (Zhang et al., Zeitschrift für Kristallographie - New Crystal Structures 222, 447, 2007; COD 8102229). The relaxed volume is 7.7% smaller. In the measured cell, the relaxed fractional coordinates put every atom but H within 0.11 Å of its measured place, and every H within 0.33 Å. A measured place of H is often rough, above all where it was found with X-rays, which hardly see H and put it too near the atom that it is bonded to."], "notes_on_the_results": {"notes": ["DFT reaches this structure both by itself and after a learned potential has taken the relaxation's first steps. No distortion of lower symmetry was looked for, except any that an order of spins or orbitals brings, so the crystal may be unstable against one.", "Its volume ends 8% smaller than in the measured structure from which it began. The calculation leaves out thermal and zero-point expansion.", "The strongest bonds, judged by their lengths, form separate C₁₀H₁₁O₂N₂SCl groups, and the shortest contact between those is H–H at 2.18 Å. Between atoms other than H it is C–O at 3.16 Å.", "No moments survive from a start with parallel spins.", "The band gap is direct, at a point near k = (0.47, 0.21, 0.65). The valence bands are as high at the zone-boundary point k = (0.5, 0.5, 0.5), to within 0.01 eV. Here k is in the reciprocal axes of the conventional cell."]}, "run_times": {"relaxation_and_ground_state": ["The learned potential PET-MAD, first guess at the structure, which DFT may not use (54 atoms): 62 s on 4 vCPUs (AMD EPYC).", "r²SCAN+rVV10 single point, 2 runs (54 atoms, 18 k-points, spin-polarised): 12 to 15 s each on 16 vCPUs (AMD EPYC).", "r²SCAN+rVV10 relaxation, 4 runs (54 atoms): from 17 s (18 k-points, 7 steps) to 34 s (18 k-points, 13 steps) on 16 vCPUs (AMD EPYC), summing to 97 s.", "r²SCAN+rVV10 single point with band energies, 3 runs (54 atoms, 24 k-points): from 13 s (bands at 15 k-points) to 25 s (bands at 105 k-points) on 16 vCPUs (AMD EPYC), summing to 55 s.", "Together these used 52 vCPU-minutes."]}}